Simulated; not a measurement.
{"formula": "LaAg8Al4", "space_group": "I4/mmm", "property": "surface energy and work function", "of": {"face": "(1 1 0)", "terminations": ["2 Ag, with 2 Ag at 0.83 Å and 2 Al at 1.85 Å beneath it as cut", "LaAl2, with 2 Ag at 1.46 Å beneath it as cut"]}, "method": {"name": "r²SCAN on a slab", "program": "dft", "known_error": "In our r²SCAN tests, work functions were 0.2 eV too low on average and up to 0.7 (37 faces of 16 crystals), and five elements' mean surface energies within 21% of measurement; compounds' are untested."}, "notes": ["The surface stress is rough: in our test on one face of a metal, it went from 0.8 to 1.9 N/m with the mesh and the thickness.", "The cut breaks 22.5 Ag–Al (2.71 to 2.85 Å), 16.9 La–Ag (3.24 to 3.38 Å), 5.6 Ag–Ag (2.92 Å) and 5.6 La–Al (3.57 Å) bonds per nm², for the two new faces together.", "The slab's two sides differ, so its energy and stress are their means, and any pair of numbers is in the order of the terminations.", "The slab is bare and stoichiometric. A learned potential (PET-OMat) chose its cut and starting positions, from which r²SCAN relaxed it, with its middle held. A reconstruction may have been missed, and no other thickness was tried."], "values": {"mean_surface_energy_J_per_m2": 1.15, "work_function_eV": [4.06, 3.03], "mean_tensile_surface_stress_averaged_over_directions_N_per_m": 1.1, "outer_atoms_move_out_from_slab_middle_A": [{"Ag": -0.16}, {"La": -0.09, "Al": -0.12}]}, "structure": {"cell": {"a": 9.363, "c": 5.366}, "sites": [["La", "2a", 0, 0, 0], ["Ag", "8i", 0.3465, 0, 0], ["Ag", "8j", 0.2796, 0.5, 0], ["Al", "8f", 0.25, 0.25, 0.25]], "relaxed_in": "r²SCAN", "starting_structure": "a calculated one from the Open Quantum Materials Database", "slab": {"atoms": 26, "thickness_A": 13.2, "surface_cell": {"a": 5.37, "b": 7.14, "gamma": 67.9}}}, "ground_state": {"method": "r²SCAN", "program": "dft", "energy_above_hull_meV_per_atom": 0, "magnetic_order": "none"}, "notes_on_the_results": {"notes": ["Another cut of this face gives 1.17 J/m², as the mean of its two sides.", "Another cut of this face gives 1.2 J/m²."]}, "run_times": {"this_property": ["The learned potential PET-OMat, first guess at the structure, which DFT may not use (13 atoms): 8 s on 4 vCPUs (AMD EPYC).", "The learned potential PET-OMat, screening and relaxations of candidate slabs, 3 runs (at most 112 atoms): from 58 s (1 face) to 4.0 min (12 faces) on 16 vCPUs, summing to 6.1 min.", "r²SCAN relaxation in a fixed cell, 2 runs (cell with vacuum): 39 s (39 atoms, 28 k-points, 5 steps) and 4.0 min (78 atoms, 16 k-points, 6 steps) on 16 vCPUs (AMD EPYC).", "r²SCAN relaxation in a fixed cell (39 atoms, 36 k-points, cell with vacuum, 4 steps): 5 s on one H100 GPU.", "r²SCAN single point (39 atoms, 66 k-points, cell with vacuum): 4 s on one H100 GPU.", "r²SCAN single point, 2 runs (13 atoms): 2.6 min (924 k-points) and 3.3 min (896 k-points) on 4 vCPUs (Intel Xeon).", "r²SCAN single point, 4 runs: from 36 s (13 atoms, 1,210 k-points) to 3.1 min (26 atoms, 504 k-points) on 16 vCPUs, summing to 7.9 min.", "r²SCAN relaxation in a fixed cell, 4 runs (cell with vacuum): from 27 s (26 atoms, 49 k-points, 5 steps) to 2.2 min (78 atoms, 18 k-points, 4 steps) on 16 vCPUs (AMD EPYC), summing to 3.7 min.", "r²SCAN single point, 6 runs: from 54 s (26 atoms, 121 k-points, cell with vacuum) to 5.3 min (78 atoms, 32 k-points, cell with vacuum) on 16 vCPUs, summing to 13 min.", "Together these used 9.9 vCPU-hours and 10 s of an H100.", "These runs were for 7 cuts of its faces together."]}}